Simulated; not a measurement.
{"formula": "NaSb", "space_group": "P2_1/c", "property": "relaxed structure and ground state", "method": {"name": "OFR2", "program": "VASP 6.6.1", "in_general": "The crystal is relaxed with density functional theory in VASP, a plane-wave PAW code, using OFR2, a meta-GGA functional that takes the density's Laplacian in place of the orbitals' kinetic energy, with spin. DFT starts from a learned potential's guess (PET-MAD or PET-OMat) where that lies near the starting structure, and from the starting structure too where the guess goes far. A few collinear magnetic orders are tried wherever a moment survives, and the relaxation keeps the starting symmetry unless such an order lowers it. All this is at 0 K, for perfectly ordered crystals, without zero-point energy, spin–orbit coupling, a Hubbard U or long-range dispersion forces. VASP gives the energies, forces and stresses, and our own optimiser moves the atoms and the cell, with the stress corrected for the finite cutoff. In our tests 14 of 17 magnets with up to four atoms gave a result, for 4 to 38 core-hours each, and most larger ones hadn't after three hours on 16 CPUs. Its stress missed its energy's slope by enough to move the volumes of elemental H, Mn and Fe by 4 to 5%, and its forces on Zr were noisy by up to 0.08 eV/Å. Two elements that it doesn't take here converged in it to energies that seem too low by over 0.1 eV per atom, and a compound could do the same.", "caveats": ["In our tests this functional took one or more elements, which it isn't run on, to energies that seem too low by over 0.1 eV per atom. A compound could do the same."]}, "values": {"volume_Å3_per_atom": 28.52, "density_g_per_cm3": 4.21, "formation_energy_eV_per_atom": -0.375, "band_gap_eV": 0.58, "least_direct_gap_eV": 0.78, "magnetic_order": "none"}, "structure": {"cell": {"a": 6.697, "b": 6.256, "c": 12.269, "beta": 117.41}, "sites": [["Na", "4e", 0.2292, 0.0984, 0.325], ["Na", "4e", 0.2329, 0.6621, 0.5402], ["Sb", "4e", 0.2883, 0.1609, 0.602], ["Sb", "4e", 0.3058, 0.5969, 0.2973]], "relaxed_in": "OFR2", "starting_structure": "a measured one from the Crystallography Open Database", "before_relaxation": {"space_group": "P2_1/c", "cell": {"a": 6.8, "b": 6.34, "c": 12.48, "beta": 117.6}, "sites": [["Na", "4e", 0.2108, 0.1108, 0.3251], ["Na", "4e", 0.2179, 0.6725, 0.5409], ["Sb", "4e", 0.2932, 0.1599, 0.6051], ["Sb", "4e", 0.3076, 0.6006, 0.2954]]}}, "measured": ["Measured at an unlisted temperature: a = 6.800 Å, b = 6.340 Å, c = 12.480 Å and β = 117.60° (Wyckoff, Crystal Structures, volume 1, 1963; COD 9008950). The relaxed volume is 4.3% smaller. In the measured cell, the relaxed fractional coordinates put every atom within 0.15 Å of its measured place."], "notes_on_the_results": {"notes": ["Relaxed NaSb: space group P2_1/c, 16 atoms in the primitive cell, 28.52 Å³ per atom, 4.21 g/cm³", "Neighbours: Na1 has 6 Sb at 3.18 to 3.35 Å and 3 Na (1 at 3.53, 1 at 3.79 and 1 at 3.87 Å). Na2 has 6 Sb at 3.19 to 3.32 Å and 4 Na at 3.46 to 3.87 Å. Sb1 has 2 Sb at 2.85 Å (106° apart) and 6 Na at 3.19 to 3.35 Å. Sb2 has 2 Sb at 2.85 Å (109° apart) and 6 Na at 3.18 to 3.32 Å.", "DFT ends in this structure both from the starting structure and from a learned potential's guess.", "Formation energy: −0.375 eV per atom, from bcc Na (space group Im-3m) and rhombohedral Sb (space group R-3m).", "Magnetism: no moments survive from a start with parallel spins.", "Band gap (OFR2): 0.58 eV, indirect, from a point near k = (0.5, 0.4, 0) to a point near k = (0.28, 0.01, −0.04). The least direct gap is 0.78 eV, at a point near k = (0.5, 0.4, 0). Here k is in the reciprocal axes of the conventional cell."]}, "run_times": {"this_calculation": ["VASP, OFR2 single point, 3 runs (16 atoms): from 3.5 min (12 k-points, spin-polarised, light settings) to 7.8 min (48 k-points) on 16 vCPUs, summing to 18 min.", "The learned potential PET-OMat, finite-difference Hessian to precondition DFT's relaxation, 2 runs (16 atoms): 11 s each on 4 vCPUs (AMD EPYC).", "VASP, OFR2 relaxation, 2 runs (16 atoms): 42 min (12 k-points, 8 steps) and 58 min (24 k-points, 5 steps) on 16 vCPUs (AMD EPYC).", "VASP, OFR2 single point with band energies (16 atoms, 48 k-points, bands at 246 k-points): 76 min on 16 vCPUs (AMD EPYC).", "Together these used 52 vCPU-hours."]}}